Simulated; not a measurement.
{"formula": "Ca3Al11", "space_group": "Immm", "property": "optical response and colour of a metal", "method": {"name": "r²SCAN", "program": "dft", "known_error": "In our tests on 21 metals, its reflectance near 633 nm missed the measured one by 4 percentage points in the median, but by 19 to 28 in copper, TiN and AuAl₂, and in an earlier test by 38 in VN."}, "notes": ["The spectrum is that of independent particles, without local fields or spin–orbit coupling. The free electrons' damping isn't calculated, but taken as 0.1 eV. The transitions between bands are smeared by 0.1 eV, and their lifetimes, which would smooth peaks and dips, are left out.", "A reflectance is a flat surface's at normal incidence, and the colour is that of its mirror reflection in daylight. They and ε are means over polarisations. The film is free-standing and has that mean ε, and the sunlight is AM1.5G. The sphere is far smaller than the wavelength, and a value for a range is a mean over photon energy. The dip is the lowest clear local minimum from 390 to 750 nm, and its place is only rough.", "The lowest plasmon is taken as the first energy at which ε₁ rises through zero with an ε₂ under 2, or under 5 if that zero is sharp. The strongest peak of energy loss can lie far higher. Over 8 eV ε₁ often grazes zero, so the plasmon can be many eV wide, and another zero could have counted. Its energy hasn't been tested against measurement."], "structure": {"cell": {"a": 4.384, "b": 10.06, "c": 12.833}, "sites": [["Ca", "2a", 0, 0, 0], ["Ca", "4i", 0, 0, 0.308], ["Al", "2d", 0.5, 0, 0.5], ["Al", "4h", 0, 0.2002, 0.5], ["Al", "8l", 0, 0.2784, 0.1405], ["Al", "8l", 0, 0.3697, 0.341]], "relaxed_in": "r²SCAN", "starting_structure": "a calculated one from the Alexandria database"}, "values": {"unscreened_plasma_energy_of_free_electrons_eV": 4.61, "least_unscreened_plasma_energy_over_polarisations_eV": 3.91, "polarisation_of_plasmon_and_onset": "along c", "lowest_plasmon_eV": 13.75, "interband_onset_eV": null, "reflectance_percent": {"450 nm": 69, "550 nm": 64, "633 nm": 62, "650 nm": 62}, "permittivity_at_633_nm": {"ε1": -3.1, "ε2": 30}, "dip_in_reflectance": {"wavelength_nm": 670, "reflectance_percent": 61}, "interband_ε2": {"0.5 eV": 78, "0.75 eV": 69, "1 eV": 40, "1.25 eV": 33, "1.5 eV": 30, "2 eV": 30, "3 eV": 18, "5 eV": 3.8}, "plasmonic_quality_−ε1/ε2_at_633_nm": 0.1, "colour_CIELAB": {"L*": 84, "a*": 0, "b*": -4, "C*": 4}, "sunlight_absorbed_by_an_opaque_piece_percent": 32, "daylight_through_a_10_nm_film_percent": 13, "width_of_hyperbolic_range_eV": 0.0, "absorption_of_a_small_sphere_in_water_um2_per_um3": {"400 to 700 nm": 9.5, "700 to 1350 nm": 4.2}, "mean_interband_ε2_from_800_to_2500_nm": 49}, "ground_state": {"method": "r²SCAN", "program": "dft", "energy_above_hull_meV_per_atom": 14, "magnetic_order": "none"}, "notes_on_the_results": {"notes": ["The free electrons' plasma energy is 4.61 eV (4.6 along a, 3.9 along b and 5.2 along c). The plasmon is given for light polarised along c, where the crystal conducts best. With the transitions between bands, the lowest plasmon lies at 13.75 eV, where that polarisation's ε₁ rises through zero and ε₂, with the free electrons' part, is 0.09.", "For light polarised along c, the ε₂ of the transitions between bands is already over 1 at 0.3 eV, the lowest energy that is looked at, so no onset is given. A clear window, in which it stays under 1 just above the plasmon, is looked for only where the plasmon lies under 5 eV.", "At 633 nm, depending on the polarisation, it reflects 63% along a, 60% along b and 63% along c, a contrast of 3 points.", "The absorption of a small sphere of it in water has no strong, clear peak between 0.5 and 5 eV, but rises to 90 μm² per μm³ by 5 eV. The sphere's plasmon needs ε₁ near −3.5 and a small ε₂.", "From 0.52 eV to 0.60 eV, ε₁ is negative for one polarisation and positive for another. But to count as hyperbolic it has to be larger in size than ε₂ in both, and no such range is 0.05 eV wide. Within that stretch it comes nearest at 0.56 eV, where ε is −75 + 99i along a, 5.2 + 98i along b and −63 + 74i along c."]}, "run_times": {"this_property": ["r²SCAN single point with independent-particle optics (14 atoms, 288 k-points, 144-point k-mesh for the optics, 130 bands, k·p interpolation between the k-points): 38 s on 16 vCPUs (AMD EPYC)."]}}